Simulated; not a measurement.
{"formula": "Bi2Ru2O7", "space_group": "Fd-3m", "property": "phonon-limited electrical resistivity", "method": {"name": "An attempt at harmonic phonons and their coupling to the electrons by linear response in r²SCAN, without spin–orbit coupling", "program": "dft", "known_error": "In our tests, several metals that have been made had an imaginary phonon in PBEsol, and of the 48 that didn't, three had one in r²SCAN."}, "notes": ["The run wasn't on the structure given, but on the one to which it relaxes again in r²SCAN without moments.", "The remaining notes are on the crystal's structure and ground state.", "Without a U, r²SCAN can turn an insulating oxide or halide with moments into a metal.", "The magnetic orders were compared without spin–orbit coupling, which is strong on Ru, and can change which is lowest.", "r²SCAN can give a metal moments that are too large, or that the real one lacks, and can choose the wrong order."], "caution": "The crystal's structure or ground state is in some doubt; see the notes after the results.", "structure": {"origin_choice": 2, "cell": {"a": 10.333}, "sites": [["Bi", "16c", 0, 0, 0], ["Ru", "16d", 0.5, 0.5, 0.5], ["O", "8a", 0.125, 0.125, 0.125], ["O", "48f", 0.4221, 0.125, 0.125]], "relaxed_in": "r²SCAN", "starting_structure": "a calculated one from the Materials Project"}, "values": {"resistivity_300K_microohm_cm": null}, "ground_state": {"method": "r²SCAN", "program": "dft", "energy_above_hull_meV_per_atom": 8, "magnetic_order": "antiferromagnetic"}, "notes_on_the_results": {"notes": ["No value is given. The ground state has moments, which a run in PBEsol didn't keep, and this calculation is of the crystal without them.", "In r²SCAN it has an imaginary harmonic phonon, of 12.8i meV at Γ. The crystal may distort, or be held by its atoms' own motion, or the functional may be wrong. Over the two modes of that frequency, O has 97% of the atoms' mean square displacement. Of the mean square motion between O and its nearest neighbours (Bi and Ru), 17% is along the bonds and the rest across them. The run stops at the first phonon past about 2.5i meV, so any that it hadn't reached may be more strongly imaginary.", "The remaining notes are on the crystal's structure and ground state.", "One compound that might be among its lowest competing phases, Bi₁₅Ru₁₆O₅₅ (from the Materials Project, space group Cm, with 172 atoms in its primitive cell), went uncalculated, so the energy above the hull may be too low.", "In its magnetic order, a distortion shifts atoms by up to 0.01 Å, which is averaged out in the structure that is given."]}, "run_times": {"this_property": ["r²SCAN single point, 3 runs (22 atoms): from 9 s (4×4×4 k-mesh) to 19 s (7×7×7 k-mesh) on 4 vCPUs (AMD EPYC), summing to 45 s.", "r²SCAN relaxation (22 atoms, 4×4×4 k-mesh, 5 steps): 15 s on 4 vCPUs (AMD EPYC).", "r²SCAN DFPT electron–phonon coupling with its ground state, Boltzmann resistivity and Eliashberg equations, stopped early after an imaginary phonon (22 atoms, 4×4×4 k-mesh, 2×2×2 q-mesh): 4.5 min on 60 vCPUs (Intel Xeon).", "Together these used 4.6 vCPU-hours."]}}